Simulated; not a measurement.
{"formula": "Hf2Zr6Pd3Ag", "space_group": "P4/mmm", "property": "relaxed structure and formation energy", "method": {"name": "r²SCAN", "program": "dft", "known_error": "On alloys and other crystals with few anions or none in our tests, it missed measured formation enthalpies by 0.05 eV per atom and volumes by 1.5% on average. Its competing phases and elements may have used any of our builds. Put on one zero, their energies agreed within 0.13 meV per atom in nine of ten, but about one magnetic run in fifty ended in another state."}, "notes": ["A learned potential took the relaxation's first steps, and DFT finished it. No distortion of lower symmetry was looked for, except any that an order of spins or orbitals brings, so the crystal may be unstable against one.", "The values with spin–orbit coupling rest on a further run, with no atom moved. All the others leave it out.", "The hull is built from a list of measured and predicted phases of these elements, in the same method. Most of those were relaxed by a learned potential and then loosely by DFT, which in a few left the potential's cell as it was.", "In our tests the cohesive energies of 22 transition metals missed by 0.4 eV per atom on average, and a compound carries its elements' errors in proportion.", "The states at the Fermi level are averaged over about 0.1 eV.", "A label such as Zr1 counts that element's sites, in the structure's order.", "Our list of phases has no other structure of this formula, so none was compared."], "values": {"formation_energy_eV_per_atom": -0.404, "energy_above_hull_meV_per_atom": 0, "cohesive_energy_eV_per_atom": 5.57, "band_gap_eV": 0.0, "states_at_fermi_level_per_eV_per_atom": 0.58, "unenhanced_sommerfeld_coefficient_mJ_per_K2_per_mol_of_atoms": 1.36, "density_g_per_cm3": 9.14, "volume_Å3_per_atom": 20.16, "magnetic_order": "none", "formation_energy_with_spin_orbit_eV_per_atom": -0.404, "band_gap_with_spin_orbit_eV": 0.0, "states_at_fermi_level_with_spin_orbit_per_eV_per_atom": 0.58, "dimensions_of_bonding": 3, "is_polar": false, "nearest_neighbours_Å": {"Hf–Pd": 2.85, "Zr–Pd": 2.9, "Zr–Ag": 3.03}, "neighbours": {"Hf": "4 Pd at 2.85 Å, 5 Zr (4 at 3.08 and 1 at 3.40 Å) and 4 Hf at 3.30 Å", "Zr1": "4 Pd at 2.93 Å, 8 Zr (4 at 3.10 and 4 at 3.30 Å) and 1 Hf at 3.40 Å", "Zr2": "4 Pd at 2.90 Å and 9 Zr (4 at 3.10, 4 at 3.30 and 1 at 3.43 Å)", "Zr3": "4 Ag at 3.03 Å, 4 Hf at 3.08 Å and 4 Zr at 3.30 Å", "Pd1": "8 Zr at 2.90 Å and 4 Pd at 3.30 Å", "Pd2": "4 Hf at 2.85 Å, 4 Zr at 2.93 Å and 4 Pd at 3.30 Å", "Ag": "8 Zr at 3.03 Å and 4 Ag at 3.30 Å [cuboctahedron]"}, "shortest_distances_of_other_pairs_Å": {"Hf–Ag": 3.94}, "lowest_mixture_of_other_formulas": [{"formula": "Zr4PdAg", "space_group": "P4/mmm", "share_of_atoms": 0.5, "formation_energy_eV_per_atom": -0.298, "structure_is_from": "OQMD"}, {"formula": "HfZrPd", "space_group": "I4mm", "share_of_atoms": 0.5, "formation_energy_eV_per_atom": -0.505, "structure_is_from": "Alexandria"}], "energy_above_that_mixture_meV_per_atom": -2}, "structure": {"cell": {"a": 3.3, "c": 22.213}, "sites": [["Hf", "2g", 0, 0, 0.3225], ["Zr", "2g", 0, 0, 0.1693], ["Zr", "2h", 0.5, 0.5, 0.0772], ["Zr", "2h", 0.5, 0.5, 0.4132], ["Pd", "1a", 0, 0, 0], ["Pd", "2h", 0.5, 0.5, 0.249], ["Ag", "1b", 0, 0, 0.5]], "relaxed_in": "r²SCAN", "before_relaxation": {"source": "a calculated one, made by putting other elements into a structure from the Materials Project or the Crystallography Open Database and relaxing it with the learned potential PET-OMat", "space_group": "P4/mmm", "cell": {"a": 3.324, "c": 22.135}, "sites": [["Hf", "2g", 0, 0, 0.3215], ["Zr", "2g", 0, 0, 0.1687], ["Zr", "2h", 0.5, 0.5, 0.0773], ["Zr", "2h", 0.5, 0.5, 0.4122], ["Pd", "1a", 0, 0, 0], ["Pd", "2h", 0.5, 0.5, 0.2482], ["Ag", "1b", 0, 0, 0.5]]}}, "notes_on_the_results": {"notes": ["The formation energy is relative to hcp Hf, ω-Zr (lower in r²SCAN than its usual form), fcc Pd (ferromagnetic in r²SCAN, unlike the real metal; the moments lower that metal by about 10 meV per Pd atom) and fcc Ag.", "No lower state came from starting with parallel or opposed spins."]}, "run_times": {"relaxation_and_ground_state": ["The learned potential PET-MAD, first guess at the structure, which DFT may not use (12 atoms): 23 s on 4 vCPUs (AMD EPYC).", "r²SCAN single point, 12 runs: from 14 s (12 atoms, 128 k-points, light settings) to 6.2 min (24 atoms, 64 k-points, spin-polarised, light settings) on 4 vCPUs, summing to 14 min.", "r²SCAN relaxation (12 atoms, 162 k-points, 5 steps): 21 s on 4 vCPUs (Intel Xeon 6975P-C).", "r²SCAN single point with band energies (12 atoms, 196 k-points, bands at 100 k-points): 24 s on 4 vCPUs (Intel Xeon 6975P-C).", "r²SCAN single point with density of states (12 atoms, 98 k-points, 784-point k-mesh for the density of states): 23 s on 4 vCPUs (Intel Xeon 6975P-C).", "r²SCAN+SOC single point with density of states (12 atoms, 98 k-points, 784-point k-mesh for the density of states): 92 s on 4 vCPUs (AMD EPYC 9R45).", "Together these used 67 vCPU-minutes."]}}